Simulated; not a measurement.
{"conductor": "Al3Sc (L12)", "boundary": "Σ11 (113)[1-10] symmetric tilt boundary", "disorientation_deg": 50.5, "series": ["The resistance of grain boundaries in Al3Sc (L12): symmetric tilt about [1-10]", "The resistance of grain boundaries in Al3Sc (L12): symmetric tilt about [11-2]", "The resistance of grain boundaries in Al3Sc (L12): the misorientation of the (113) twin, on other planes through [1-10]", "The resistance of the Σ11 (113)[1-10] symmetric tilt boundary in cubic conductors"], "method": "Landauer transmission at zero bias between two semi-infinite perfect crystals, from plane-wave PAW DFT in our DFT code, in r²SCAN, PBEsol and LAK (the meta-GGA of Lebeda, Aschebrock and Kümmel), all on one structure. The junction's potential comes from a slab of 156 atoms, with about 15 Å or more of each crystal, k-points that span 38 Å or more, a Gaussian smearing of 0.1 eV and no search for lower electronic states. The program then solved that slab again with Fermi–Dirac occupations at 300 K, on k-points that it chose for an error of 1% in the resistance (81 inequivalent ones in r²SCAN, where the table of runs counts the first run's). Each crystal's potential comes from a bulk run of its own. The plane waves fade out smoothly around 330 eV in r²SCAN, 300 eV in PBEsol and 570 eV in LAK. The conductance per area, G, is averaged over the electrons' energies at 300 K, with the atoms at rest, and is summed over 363 inequivalent k-points in r²SCAN, which the program refined. With G₁ and G₂ the perfect crystals' ballistic conductances, the specific resistance is 1/G − (1/G₁ + 1/G₂)/2, a formula that takes the arriving electrons' directions to be randomised. 1 fΩ m² is 10⁻¹⁵ Ω m².", "structure_found_by": "The clean boundary is flat, ordered and at 0 K. 1,468 trials on interatomic potentials, ranked by the learned potential PET-MAD, proposed its forms, at the crystal's own composition. r²SCAN relaxed the best in a periodic bicrystal, whose boundaries are about 14 Å apart, and this is the lowest that ended soundly, or the simplest that ties with it. It was then set between two perfect crystals at r²SCAN's lattice, which were held at the offset of that bicrystal's grains, and r²SCAN relaxed the 19 Å between them again, in a slab with about 7 Å or more of each.", "tests": "On 15 ordered grain boundaries in 11 conductors, 25 Å of each crystal in the slab changed the resistance by at most 0.5%. Relaxing a region about 10 Å thicker around each of those boundaries changed its resistance by at most 2%. As a second code, SIESTA with TBtrans repeated 200 of our smaller ordered boundaries in PBEsol, on the same structures and by the same formula. Of those, 95 had a guest, and 183 were drawn at random. It gave no result on 2 more. Our DFT code's whole resistance differed from SIESTA's by a median 1.3%, and by at most 20%.", "lab_check": "We found no usable measurement of the resistance of a boundary or fault in such a compound. On elemental metals' clean boundaries this method missed its lab check, as in earlier studies, since real polycrystals resisted up to several times as much.", "results": {"r²SCAN": {"specific_resistance_fOhm_m2": 1.74, "conductance_per_fOhm_m2": 0.2866, "perfect_crystal's_ballistic_conductance_per_fOhm_m2": 0.572, "percent_of_channels_reflected": 49.9, "program's_estimate_of_the_k_sum's_error_in_the_conductance_percent": 0.7}, "PBEsol": {"specific_resistance_fOhm_m2": 1.72, "conductance_per_fOhm_m2": 0.2894, "perfect_crystal's_ballistic_conductance_per_fOhm_m2": 0.575, "percent_of_channels_reflected": 49.6, "program's_estimate_of_the_k_sum's_error_in_the_conductance_percent": 0.7}, "LAK": {"specific_resistance_fOhm_m2": 1.78, "conductance_per_fOhm_m2": 0.2831, "perfect_crystal's_ballistic_conductance_per_fOhm_m2": 0.57, "percent_of_channels_reflected": 50.3, "program's_estimate_of_the_k_sum's_error_in_the_conductance_percent": 0.7}}, "range_across_methods_as_percent_of_their_mean": 3.6, "resistivity_that_one_such_boundary_across_a_line_every_10_nm_would_add_uOhm_cm": {"r²SCAN": 17.4, "PBEsol": 17.2, "LAK": 17.8}, "copper_calculated_likewise": {"boundary": "Σ5 (210)[001] symmetric tilt boundary", "specific_resistance_fOhm_m2": {"r²SCAN": 0.142, "PBEsol": 0.14, "LAK": 0.146}, "this_boundary's_over_that": {"r²SCAN": 12, "PBEsol": 12, "LAK": 12}}, "the_boundary": {"about": "In r²SCAN, for the clean boundary in the periodic bicrystal. A bond joins unlike atoms within 3.61 Å. An atom is disturbed if its neighbours lie, as a root mean square, over a tenth of the shortest bond from their places in either grain.", "lattice_constants_A": [4.087, 4.087, 4.087], "energy_J_m2": 0.538, "excess_volume_A3_per_A2": 0.29, "repeat's_area_A2": 55.4, "the_boundary's_plane_is": "a mirror", "disturbed_atoms_per_nm2": 21.7, "net_bonds_missing_per_nm2": 7.2, "shortest_distances_A": {"bicrystal": {"Al–Al": 2.71, "Al–Sc": 2.82, "Sc–Sc": 2.94}, "bulk": {"Al–Al": 2.89, "Al–Sc": 2.89, "Sc–Sc": 4.09}}}, "its_electrons": {"method": "r²SCAN", "percent_reflected_at_0.15_eV_below_the_Fermi_level_at_it_and_0.15_eV_above": [48, 50, 51], "least_and_most_Bader_charge_e": {"between_the_crystals": {"Al": [-0.46, -0.36], "Sc": [1.22, 1.34]}, "in_the_lower_crystal": {"Al": -0.43, "Sc": 1.26}}}, "structure": {"repeat_in_the_plane_A": [[5.7793, 0.0, 0.0], [2.8897, 9.584, 0.0]], "lower_crystal": {"fills_the_heights_below_A": 4.455, "vectors_A": [[5.7793, 0.0, 0.0], [2.8897, 9.584, 0.0], [2.8897, 2.6138, 1.2322]], "atoms_A": [["Sc", 4.335, 5.663, 5.072], ["Al", 2.89, 6.099, 7.536], ["Al", 5.779, 6.099, 7.536], ["Al", 4.335, 8.277, 6.304]]}, "atoms_between_A": [["Al", 2.889, 0.865, 5.073], ["Al", 5.78, 0.865, 5.073], ["Al", 7.224, 5.659, 5.082], ["Sc", 4.335, 5.656, 5.08], ["Al", 5.782, 3.481, 6.313], ["Al", 2.887, 3.481, 6.313], ["Al", 4.335, 8.267, 6.309], ["Sc", 7.224, 8.269, 6.308], ["Al", 4.335, 1.301, 7.532], ["Sc", 1.445, 1.295, 7.536], ["Al", 5.779, 6.089, 7.548], ["Al", 2.89, 6.089, 7.548], ["Al", 2.888, 8.7, 8.775], ["Al", 5.781, 8.7, 8.775], ["Al", 1.445, 3.908, 8.799], ["Sc", 4.335, 3.914, 8.801], ["Al", 5.78, 1.729, 9.99], ["Al", 2.889, 1.729, 9.99], ["Sc", 7.224, 6.526, 10.009], ["Al", 4.335, 6.524, 10.038], ["Sc", 4.335, 9.161, 11.228], ["Al", 7.224, 9.109, 11.284], ["Al", 5.79, 4.382, 11.288], ["Al", 2.879, 4.382, 11.288], ["Sc", 4.335, 2.176, 12.369], ["Al", 1.445, 2.17, 12.454], ["Al", 2.898, 6.999, 12.486], ["Al", 5.771, 6.999, 12.486], ["Al", 0.033, 0.009, 13.84], ["Al", 4.335, 4.869, 13.84], ["Sc", 1.445, 4.74, 13.84], ["Al", 2.856, 0.009, 13.84], ["Al", 5.771, 6.999, 15.193], ["Al", 2.898, 6.999, 15.193], ["Al", 1.445, 2.17, 15.225], ["Sc", 4.335, 2.176, 15.31], ["Al", 2.879, 4.382, 16.391], ["Al", 5.79, 4.382, 16.391], ["Al", 7.224, 9.109, 16.395], ["Sc", 4.335, 9.161, 16.451], ["Al", 4.335, 6.524, 17.641], ["Sc", 7.224, 6.526, 17.67], ["Al", 2.889, 1.729, 17.689], ["Al", 5.78, 1.729, 17.689], ["Sc", 4.335, 3.914, 18.878], ["Al", 1.445, 3.908, 18.88], ["Al", 2.888, 8.7, 18.904], ["Al", 5.781, 8.7, 18.904], ["Al", 5.779, 6.089, 20.131], ["Al", 2.89, 6.089, 20.131], ["Sc", 1.445, 1.295, 20.143], ["Al", 4.335, 1.301, 20.147], ["Al", 5.782, 3.481, 21.367], ["Al", 2.887, 3.481, 21.367], ["Al", 4.335, 8.267, 21.37], ["Sc", 7.224, 8.269, 21.371], ["Al", 2.889, 0.865, 22.606], ["Al", 5.78, 0.865, 22.606], ["Al", 7.224, 5.659, 22.597], ["Sc", 4.335, 5.656, 22.599]], "upper_crystal": {"fills_the_heights_above_A": 23.224, "vectors_A": [[-5.7793, 0.0, 0.0], [-2.8897, -9.584, 0.0], [-2.8897, -2.6138, 1.2322]], "atoms_A": [["Sc", 4.335, 3.921, 18.911], ["Al", 5.779, 3.485, 21.375], ["Al", 2.89, 3.485, 21.375], ["Al", 4.335, 1.307, 20.143]]}}, "run_times": ["r²SCAN relaxation between two leads, in our DFT code (108 atoms): 16 s on one H200.", "r²SCAN transmission in our DFT code (156 atoms): 141 s on one H200.", "PBEsol transmission in our DFT code (156 atoms): 134 s on one H200.", "LAK transmission in our DFT code (156 atoms): 231 s on one H200."]}